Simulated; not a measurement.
{"formula": "C13H8CuN4O6", "space_group": "P-1", "property": "orbital make-up of the electronic states", "method": {"name": "r²SCAN+rVV10, with Löwdin's projections of the states", "program": "our DFT code", "known_error": "In our tests on 61 crystals, our DFT code and VASP agreed within 0.05 eV on a centre and 1 point on a share nine times in ten, but another choice of orbitals often changes a share by 10 to 60% of itself, and typically moves a centre by 0.1 eV, or by 0.3 for an early metal's d and 0.7 for a metal's p."}, "notes": ["Our DFT code projects the states on free atoms' orbitals, made orthogonal by Löwdin's method, and our own script averages over energy, so counts and shares are approximate.", "A shell's centre is the mean energy of the middle 80% of its filled states, over all its element's atoms, and its marks are the means around their 10% and 90% points. Its count includes its share of the bonds, so a formally empty shell has one too.", "Energies are from the valence-band top, and states are counted down to −12 eV. A shell may have gaps between its marks, so its centre is a mean and needn't be a level. Weight in a distant band can pull a mark far out, and the centre too.", "The shares of the highest filled and the lowest empty state are means over any states that are degenerate with them. Those within 0.3 eV can differ, since a flatter band nearby can outweigh that state.", "The rest of the states lies in shells that aren't named, such as most elements' outer s, or in no orbital, as between the atoms. Most metals' empty p shells aren't projected on, so their neighbours' counts and shares take in part of that weight.", "The remaining notes are on the crystal's structure and ground state.", "r²SCAN binds monovalent Cu in oxides too weakly against divalent Cu and the metal, by about 0.1 eV for each Cu atom in our test against measurement. So it makes Cu₂O unstable against CuO and Cu, though the real one is stable.", "Without a U, the gap in r²SCAN+rVV10 of a compound with moments on an open d shell can be several times too narrow.", "r²SCAN+rVV10 can choose the wrong magnetic order, or give one to a crystal that really has none."], "caution": "Some of these results are doubtful; see the notes after them.", "structure": {"cell": {"a": 6.55, "b": 9.272, "c": 11.727, "alpha": 106.52, "beta": 98.76, "gamma": 109.25}, "sites": [["Cu", "2i", 0.2079, 0.1637, 0.3693], ["C", "2i", 0.2283, 0.3955, 0.7284], ["C", "2i", 0.2292, 0.3217, 0.5998], ["C", "2i", 0.2438, 0.274, 0.1572], ["C", "2i", 0.238, 0.5643, 0.7407], ["C", "2i", 0.2444, 0.4362, 0.5386], ["C", "2i", 0.2613, 0.2511, 0.0372], ["C", "2i", 0.2632, 0.0241, 0.1378], ["C", "2i", 0.2695, 0.8668, 0.3851], ["C", "2i", 0.2683, 0.9095, 0.2008], ["C", "2i", 0.2696, 1.0002, 0.0158], ["C", "2i", 0.262, 0.5901, 0.6229], ["C", "2i", 0.2799, 0.7582, 0.1485], ["C", "2i", 0.287, 0.718, 0.3314], ["O", "2i", 0.1596, 0.9559, 0.7001], ["O", "2i", 0.2194, 0.3368, 0.8095], ["O", "2i", 0.2171, 0.1801, 0.5414], ["O", "2i", 0.2311, 0.6646, 0.8326], ["O", "2i", 0.2424, 0.3957, 0.425], ["O", "2i", 0.2941, 0.7194, 0.6032], ["N", "2i", 0.2461, 0.1612, 0.206], ["N", "2i", 0.2596, 0.9602, 0.319], ["N", "2i", 0.2698, 0.1132, 0.9665], ["N", "2i", 0.2889, 0.663, 0.2138], ["H", "2i", 0.2152, 0.0271, 0.7871], ["H", "2i", 0.2239, 0.8727, 0.6883], ["H", "2i", 0.2271, 0.3822, 0.2133], ["H", "2i", 0.2647, 0.343, -0.0033], ["H", "2i", 0.2595, 0.9097, 0.4795], ["H", "2i", 0.2706, 0.8873, 0.9558], ["H", "2i", 0.2802, 0.7124, 0.0522], ["H", "2i", 0.2955, 0.642, 0.3857]], "relaxed_in": "r²SCAN+rVV10", "starting_structure": "a measured one from the Crystallography Open Database"}, "values": {"filled_shells": {"Cu 3d": {"electrons_per_atom": 9.2, "centre_eV": -2.5, "lower_mark_eV": -5.0, "upper_mark_eV": -0.9}, "C 2p": {"electrons_per_atom": 2.4, "centre_eV": -6.17, "lower_mark_eV": -10.1, "upper_mark_eV": -1.9}, "O 2p": {"electrons_per_atom": 4.7, "centre_eV": -4.18, "lower_mark_eV": -7.8, "upper_mark_eV": -0.7}, "N 2p": {"electrons_per_atom": 3.3, "centre_eV": -5.05, "lower_mark_eV": -9.3, "upper_mark_eV": -1.7}, "H 1s": {"electrons_per_atom": 0.6, "centre_eV": -6.77, "lower_mark_eV": -8.9, "upper_mark_eV": -4.0}}, "shares_within_0.3_eV_of_the_valence_band_top_percent": {"O 2p": 64, "C 2p": 19, "Cu 3d": 8, "N 2p": 2, "the rest": 6}, "shares_within_0.3_eV_of_the_conduction_band_bottom_percent": {"N 2p": 31, "Cu 3d": 27, "C 2p": 27, "O 2p": 8, "H 1s": 1, "the rest": 6}, "shares_of_the_highest_filled_state_percent": {"O 2p": 62, "C 2p": 18, "Cu 3d": 7, "N 2p": 6, "the rest": 7}, "shares_of_the_lowest_empty_state_percent": {"Cu 3d": 60, "O 2p": 14, "N 2p": 13, "C 2p": 4, "H 1s": 1, "the rest": 8}, "other_spins_edge_below_the_valence_band_top_eV": 0.0, "other_spins_edge_above_the_conduction_band_bottom_eV": 0.11, "top_and_bottom_have_opposite_spins": true}, "ground_state": {"method": "r²SCAN+rVV10", "program": "our DFT code", "energy_above_hull_meV_per_atom": 290, "magnetic_order": "ferromagnetic", "kind_of_order_is_decided_in_this_method": false}, "notes_on_the_results": {"notes": ["What a shell has below the lowest energy that is counted, as in the 2s bands of N, O and F, is left out, so its count can be short. That limit may run through a band here, so the marks and centres of C 2p may depend on it.", "The remaining notes are on the crystal's structure and ground state.", "Its volume ends 5% smaller than in the measured structure from which it began. The calculation leaves out thermal and zero-point expansion.", "The magnetic order is undecided, since the lowest states are too close to rank with confidence."]}, "run_times": {"this_property": ["Our DFT code, r²SCAN+rVV10 single point with density of states (64 atoms, 45 k-points, 350-point k-mesh for the density of states, spin-polarised): 11 min on 16 vCPUs (Intel Xeon)."]}}